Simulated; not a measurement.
{"formula": "Ca3PN", "space_group": "Pm-3m", "property": "point defect", "of": {"defect": "N vacancy"}, "method": {"name": "DD-RSH-CAM supercell at one k-point, with the atoms held where r²SCAN left them after a search in PBEsol, and corrected for its size", "program": "VASP 6.6.1, with our DFT code for the band gap and the permittivities, and pydefect 0.10.1 for the correction", "known_error": "Seven anion vacancies' levels were 0.2 eV from measured ones on average."}, "notes": ["Charges from +3 to +1 were calculated, in a supercell of 50 atoms whose images lie 10.5 Å apart. There, at one mean-value k-point, away from Γ, VASP relaxed five defect structures with PBEsol, and then, with r²SCAN, the best at each charge that the defect held. A relaxation stops, often at its first step in the second functional, once it is predicted to gain under 4 meV more in the first or 8 meV in the second, and that gain is counted. One that runs out of steps may have up to 50 meV left. The size correction (after Kumagai and Oba) uses a static permittivity of 42.", "A shallow level's depth isn't the hybrid's own, since the model takes its mass and permittivity from the study in r²SCAN.", "The remaining notes are on the crystal's structure and ground state.", "A real form can lie above another if it is made at high pressure or temperature. DFT can also misrank two forms, as r²SCAN puts rutile above anatase, and hcp Co above bcc.", "The gap in r²SCAN is typically 20 to 30% too narrow, by our tests."], "caution": "Some of these results are doubtful; see the notes after them.", "structure": {"cell": {"a": 4.699}, "sites": [["Ca", "3c", 0, 0.5, 0.5], ["P", "1a", 0, 0, 0], ["N", "1b", 0.5, 0.5, 0.5]], "relaxed_in": "r²SCAN", "starting_structure": "a calculated one from the Materials Project"}, "values": {"host_band_gap_eV": 1.85, "stable_charges": [2, 1, 0], "further_charges_may_be_stable": true, "transition_levels": [{"charges": "+2/+1", "above_valence_band_eV": 0.92, "below_conduction_band_eV": 0.93}, {"charges": "+1/0", "above_valence_band_eV": 1.85, "below_conduction_band_eV": 0.0, "kind": "shallow donor"}]}, "ground_state": {"method": "r²SCAN", "program": "our DFT code", "energy_above_hull_meV_per_atom": 28, "magnetic_order": "none"}, "notes_on_the_results": {"notes": ["The perfect crystal gains by a distortion that a defect or a carrier set off in another calculation, so it is probably unstable at 0 K, and these numbers are for the undistorted form.", "VASP then ran DD-RSH-CAM on three of the defect's structures and on the perfect cell, with the atoms held. Those are the states that were stable in r²SCAN or might become so, and the hybrid hasn't tested any other charge. The valence-band top is the perfect cell's highest level, moved by r²SCAN's step from its k-point to the true top, and the gap of 1.8 eV is DD-RSH-CAM's by our DFT code. DD-RSH-CAM's share of exact exchange falls from 100% at short range to 14% at long range, which is the inverse of the crystal's electronic permittivity, and is half way between at 0.4 Å.", "As the Fermi level rises through the gap, the defect's charge goes from +2 to +1, then 0. (+2/+1) lies 0.92 eV above the valence-band top and 0.93 eV below the conduction-band bottom. (+1/0) is shallow: no supercell had that charge, and a hydrogen-like model with a calculated band mass of 0.43 free-electron masses binds it by under 0.01 eV. No negative state was found to be stable in the gap.", "Counting from the valence-band top, the study from r²SCAN's energies, in HSE06's gap of 1.6 eV, has (+2/+1) at 0.91 eV; (+1/0) shallow, under 0.01 eV from the conduction-band bottom by a hydrogen-like model. That puts (+2/+1) 0.72 eV below HSE06's conduction-band bottom.", "At a charge of +2, with one unpaired electron and 63% of the atoms' spin on six Ca, its 6 nearest Ca (at first 2.35 Å away) move about 0.1 Å outwards. At a charge of +1, its 6 nearest Ca (at first 2.35 Å away) move about 0.05 Å outwards.", "No run was made at a charge of 0, so a deeper state there isn't ruled out. No run was made at a negative charge, since the search stops where PBEsol shows no level of the defect's own for more electrons, so such a state isn't ruled out. No search was made for a distortion that traps its electron on the host's atoms, and one so light is taken to stay free.", "The remaining notes are on the crystal's structure and ground state.", "The crystal lies 28 meV per atom above another structure of this formula, one built by analogy with a form of Ca₃AsN, in space group Pnma."]}, "run_times": {"this_property": ["Our DFT code, r²SCAN DFPT permittivity and Born charges with their ground state (5 atoms, 256 k-points, further k-points of its own for the field's response): 21 s on 4 vCPUs (AMD EPYC).", "Our DFT code, RPA@r²SCAN dielectric matrix at one q-point with its ground state (5 atoms, 4 k-points, 931 empty bands, 150 eV screening cutoff): 7 s on 16 vCPUs (AMD EPYC).", "Our DFT code, DD-RSH-CAM single point (5 atoms, 128 k-points): 12 s on 16 vCPUs (AMD EPYC).", "Our DFT code, r²SCAN single point, 2 runs (5 atoms): 3 s (5×5×5 k-mesh) and 6 s (500 k-points) on 4 vCPUs.", "Our DFT code, HSE06 single point (5 atoms, 128 k-points): 9 s on 16 vCPUs (AMD EPYC).", "Our DFT code, r²SCAN single point with band energies (5 atoms, 256 k-points, bands at 4 k-points): 6 s on 4 vCPUs (AMD EPYC).", "Our DFT code, r²SCAN DFPT Γ-point phonons, permittivity and Born charges with their ground state (5 atoms, 256 k-points, further k-points of its own for the field's response): 25 s on 4 vCPUs (Intel Xeon).", "pydefect, finite-size charge corrections, 11 runs: 2 to 3 s each on 4 vCPUs (AMD EPYC), summing to 29 s.", "Its runs, timed or not, include those on the perfect crystal, and the semilocal search for the defect's structures."]}}